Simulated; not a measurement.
{"formula": "Pd14AgGe", "space_group": "Amm2", "property": "plasma frequency and Fermi velocity", "method": {"name": "r²SCAN", "program": "The DFT code and BoltzTraP2 26.3.1", "known_error": "In our tests on 28 metals, its plasma frequencies missed the measured ones by 13% in the median and were mostly too high, most of all in the magnets Fe and FeSn, at 1.7 and 2.6 times the measured."}, "notes": ["BoltzTraP2 interpolated the bands from 7168 irreducible k-points. The sums over the Fermi surface are at 300 K, without spin–orbit coupling. The plasma frequency is Drude's, unscreened. All electrons are taken to have one mean free path λ, which isn't calculated. Correlations that make electrons heavier are left out.", "These are the figures of the magnetic order that is given, and can change much with that order."], "caution": "The crystal's structure or ground state is in some doubt; see the notes after the results.", "values": {"plasma_frequency_eV": 3.33, "rms_fermi_velocity_1e5_m_per_s": 2.36, "resistivity_times_mean_free_path_1e-16_ohm_m2": 12.6, "lowest_plasma_frequency_eV": 2.68, "highest_plasma_frequency_eV": 3.75, "resistivity_times_mean_free_path_along_best_axis_1e-16_ohm_m2": 10.0, "resistivity_times_mean_free_path_along_worst_axis_1e-16_ohm_m2": 18.1, "spin_polarisation_of_current_percent": 1}, "structure": {"cell": {"a": 9.052, "b": 5.597, "c": 9.503}, "sites": [["Pd", "2a", 0, 0, 0], ["Pd", "2a", 0, 0, 0.4995], ["Pd", "4c", 0.2465, 0, 0.1703], ["Pd", "4c", 0.2526, 0, 0.6705], ["Pd", "4d", 0, 0.2488, 0.7505], ["Pd", "4e", 0.5, 0.2493, 0.0931], ["Pd", "8f", 0.2542, 0.2456, 0.9194], ["Ag", "2b", 0.5, 0, 0.3408], ["Ge", "2b", 0.5, 0, 0.8453]], "relaxed_in": "r²SCAN", "starting_structure": "a calculated one from the Alexandria database"}, "ground_state": {"method": "r²SCAN", "program": "dft", "energy_above_hull_meV_per_atom": 56, "magnetic_order": "ferromagnetic", "kind_of_order_is_decided_in_this_method": false}, "notes_on_the_results": {"notes": ["The plasma frequency is 3.75 eV along b, 3.49 along c and 2.68 along a, with a root mean square of 3.33.", "The resistivity times λ is 10.0 × 10⁻¹⁶ Ω m² along b, 12.0 along c and 18.1 along a, with a harmonic mean of 12.6.", "The mean plasma frequency is 2.37 eV for the majority spin and 2.34 eV for the minority spin, which add in squares. In these sums the two spins have 0.21 and 0.94 states per eV and atom, with root-mean-square velocities of 3.93 and 1.83 × 10⁵ m/s. With one relaxation time, the current's spin polarisation is 1%, in favour of the majority spin.", "The remaining notes are on the crystal's structure and ground state.", "The magnetic order is undecided, since the lowest states are too close to rank with confidence. DFT often gives a metal weak moments that the real one lacks, so this one's may not be real."]}, "run_times": {"this_property": ["r²SCAN single point with band energies, 56 runs (16 atoms, 960 k-points, spin-polarised): from 2.4 min (bands at 160 k-points) to 8.0 min (bands at 247 k-points) on 16 vCPUs (Intel Xeon), summing to 4.4 h.", "BoltzTraP2, band interpolation and Boltzmann transport, 5 runs (16 atoms, 43 bands): from 10 s (72 irreducible k-points) to 61 s (2,712 irreducible k-points) on 4 vCPUs (Intel Xeon), summing to 1.9 min.", "BoltzTraP2, band interpolation and Boltzmann transport (16 atoms, 43 bands, 7,168 irreducible k-points): 4.1 min on 32 vCPUs (Intel Xeon).", "Together these used 72 vCPU-hours."]}}